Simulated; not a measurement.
{"formula": "Na2ZnGeBr6", "space_group": "R3", "property": "relaxed structure and formation energy", "method": {"name": "r²SCAN+rVV10", "program": "dft"}, "notes": ["A learned potential took the relaxation's first steps, and DFT finished it. No distortion of lower symmetry was looked for, except any that an order of spins or orbitals brings, so the crystal may be unstable against one.", "The hull is built from a list of measured and predicted phases of these elements, in the same method. Most of those were relaxed by a learned potential and then loosely by DFT, which in a few left the potential's cell as it was.", "A label such as Na1 counts that element's sites, in the structure's order.", "The formation energy is relative to bcc Na, hcp Zn, diamond Ge and solid Br₂.", "Our list of phases has no other structure of this formula, so none was compared.", "The gap of a halide in r²SCAN+rVV10 is typically 25 to 35% too narrow, by our tests."], "values": {"formation_energy_eV_per_atom": -1.15, "energy_above_hull_meV_per_atom": 43, "cohesive_energy_eV_per_atom": 2.84, "band_gap_eV": 3.56, "gap_is_direct": false, "least_direct_gap_eV": 3.65, "density_g_per_cm3": 3.74, "volume_Å3_per_atom": 29.44, "magnetic_order": "none", "dimensions_of_bonding": 3, "is_polar": true, "nearest_neighbours_Å": {"Zn–Br": 2.33, "Ge–Br": 2.55, "Na–Br": 2.9}, "neighbours": {"Na1": "6 Br (3 at 2.91 and 3 at 3.00 Å) [NaBr₆ octahedron, angles 87 to 96°]", "Na2": "6 Br (3 at 2.90 and 3 at 2.96 Å) [NaBr₆ octahedron, angles 86 to 94°]", "Zn": "3 Br at 2.33 Å [ZnBr₃ trigonal plane]", "Ge": "3 Br at 2.55 Å [GeBr₃ trigonal pyramid]", "Br1": "1 Zn at 2.33 Å and 2 Na at 2.96 and 3.00 Å", "Br2": "1 Ge at 2.55 Å and 2 Na at 2.90 and 2.91 Å"}, "lowest_mixture_of_other_formulas": [{"formula": "Na2ZnBr4", "space_group": "Pnma", "share_of_atoms": 0.7, "formation_energy_eV_per_atom": -1.464, "structure_is_from": "the Materials Project"}, {"formula": "GeBr2", "space_group": "P2_1/c", "share_of_atoms": 0.3, "formation_energy_eV_per_atom": -0.563, "structure_is_from": "the Materials Project"}], "energy_above_that_mixture_meV_per_atom": 43}, "structure": {"cell": {"a": 7.046, "c": 20.543}, "sites": [["Na", "3a", 0, 0, 0], ["Na", "3a", 0, 0, 0.4896], ["Zn", "3a", 0, 0, 0.2459], ["Ge", "3a", 0, 0, 0.7998], ["Br", "9b", -0.0003, 0.3397, 0.9121], ["Br", "9b", 0.0252, 0.6817, 0.4061]], "relaxed_in": "r²SCAN+rVV10", "before_relaxation": {"source": "a calculated one from the Alexandria database", "space_group": "R3", "cell": {"a": 7.207, "c": 21.607}, "sites": [["Na", "3a", 0, 0, 0], ["Na", "3a", 0, 0, 0.4864], ["Zn", "3a", 0, 0, 0.2396], ["Ge", "3a", 0, 0, 0.7955], ["Br", "9b", 0.008, 0.3378, 0.9065], ["Br", "9b", 0.0296, 0.6842, 0.4044]]}}, "notes_on_the_results": {"notes": ["Through its 6 Br, each Na shares corners with 6 Na (Na–Br–Na 126 to 133°), 3 Zn and 3 Ge. Through its 3 Br, Zn shares corners with 6 Na. Through its 3 Br, Ge shares corners with 6 Na.", "No moments survive from a start with parallel spins.", "The band gap is indirect, from the zone-boundary point k = (0, 0.5, 1) to the zone-boundary point k = (0, 0, 1.5). The least direct gap lies at the zone-boundary point k = (0, 0, 1.5). Here k is in the reciprocal axes of the conventional cell."], "on_the_method": {"known_error": "On compounds with a large volume per atom in our tests, it missed measured formation enthalpies by 0.06 eV per atom and volumes by 1.7% on average. Its competing phases and elements may have used any of our builds. Put on one zero, their energies agreed within 0.13 meV per atom in nine of ten, but about one magnetic run in fifty ended in another state."}}, "run_times": {"relaxation_and_ground_state": ["The learned potential PET-MAD, first guess at the structure, which DFT may not use (10 atoms): 11 s on 4 vCPUs (AMD EPYC).", "r²SCAN+rVV10 single point, 2 runs (10 atoms): 22 s (162 k-points) and 23 s (50 k-points, spin-polarised) on 4 vCPUs (Intel Xeon).", "r²SCAN+rVV10 relaxation (10 atoms, 50 k-points, 6 steps): 13 s on 16 vCPUs (Intel Xeon).", "r²SCAN+rVV10 single point with band energies, 2 runs (10 atoms, 50 k-points): 17 s (bands at 16 k-points) and 27 s (bands at 37 k-points) on 4 vCPUs (Intel Xeon).", "Together these used 10 vCPU-minutes."]}}